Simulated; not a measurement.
{"formula": "Ba2BiInSe5", "space_group": "Cmc2_1", "property": "surface energy and band edges", "of": {"face": "(0 2 1)", "terminations": ["half a plane of Se, with Se at 0.73 Å beneath it as cut", "half a plane of Se, with Se at 0.31 Å beneath it as cut"]}, "method": {"name": "r²SCAN+rVV10 on a slab", "program": "dft"}, "notes": ["The cut leaves half of one plane on each side, and a face that ends in a whole plane can have very different values.", "The cut breaks 9.9 Ba–Se (3.32 to 3.78 Å) and 2.8 In–Se (2.67 Å) bonds per nm², besides 2.8 Bi–Se (3.30 Å) contacts, for the two new faces together.", "The slab's two sides differ, so its energy and stress are their means, and any pair of numbers is in the order of the terminations.", "The slab is bare and stoichiometric. A learned potential (PET-OMat) chose its cut and starting positions, from which r²SCAN+rVV10 relaxed it, with its middle held.", "The values leave out spin–orbit coupling."], "caution": "Some of these results are doubtful; see the notes after them.", "structure": {"cell": {"a": 4.325, "b": 19.093, "c": 13.23}, "sites": [["Ba", "4a", 0, 0.1134, 0], ["Ba", "4a", 0, 0.129, 0.3735], ["Bi", "4a", 0, 0.2163, 0.6632], ["In", "4a", 0, 0.442, 0.2438], ["Se", "4a", 0, 0.045, 0.6322], ["Se", "4a", 0, 0.2847, 0.0177], ["Se", "4a", 0, 0.3125, 0.32], ["Se", "4a", 0, 0.3585, 0.6843], ["Se", "4a", 0, 0.4957, 0.914]], "relaxed_in": "r²SCAN+rVV10", "starting_structure": "a measured one from the Crystallography Open Database", "slab": {"atoms": 36, "thickness_A": 15.5, "surface_cell": {"a": 4.33, "b": 16.46, "gamma": 82.4}}}, "values": {"mean_surface_energy_J_per_m2": null, "ionisation_energy_eV": null, "electron_affinity_eV": null}, "ground_state": {"method": "r²SCAN+rVV10", "program": "dft", "energy_above_hull_meV_per_atom": 0, "magnetic_order": "none"}, "notes_on_the_results": {"notes": ["More than 3.5 Å below the face, neighbouring atoms move 0.5 Å against each other as the slab relaxes, so it may no longer be a piece of this crystal. So its figures are unreliable, and none is given as a value.", "The remaining notes are on the crystal's structure and ground state.", "Spin–orbit coupling narrows the gap in r²SCAN+rVV10 little, if at all. In our tests on such compounds of Pb, Bi or Po, that gap was typically 20 to 30% narrower than HSE06's, which may itself be too wide."], "on_the_method": {"known_error": "None applies, since it gives no value."}}, "run_times": {"this_property": ["The learned potential PET-OMat, first guess at the structure, which DFT may not use (18 atoms): 8 s on 4 vCPUs (Intel Xeon).", "The learned potential PET-OMat, screening and relaxations of candidate slabs, 4 runs (at most 128 atoms): from 44 s (1 face) to 7.0 min (14 faces) on 16 vCPUs (AMD EPYC), summing to 11 min.", "r²SCAN+rVV10 relaxation in a fixed cell, 2 runs (36 atoms, 8 k-points, cell with vacuum): 1.9 min (8 steps) and 3.3 min (5 steps) on 4 vCPUs.", "r²SCAN+rVV10 single point (36 atoms, 10 k-points, cell with vacuum): 55 s on 16 vCPUs (Intel Xeon).", "r²SCAN+rVV10 single point, 3 runs: from 38 s (18 atoms, 30 k-points) to 2.6 min (18 atoms, 70 k-points) on 4 vCPUs, summing to 4.3 min.", "r²SCAN+rVV10 relaxation in a fixed cell, 7 runs (cell with vacuum): from 46 s (36 atoms, 4 k-points, 7 steps) to 4.7 min (144 atoms, 2 k-points, 8 steps) on 16 vCPUs (AMD EPYC), summing to 16 min.", "r²SCAN+rVV10 single point, 19 runs: from 32 s (90 atoms, 1 k-point, cell with vacuum) to 4.6 min (54 atoms, 52 k-points, cell with vacuum) on 16 vCPUs (AMD EPYC), summing to 36 min.", "r²SCAN+rVV10 single point, 4 runs: from 36 s (36 atoms, 3 k-points, cell with vacuum) to 49 s (18 atoms, 48 k-points) on 4 vCPUs (AMD EPYC), summing to 2.7 min.", "r²SCAN+rVV10 single point with band energies, 4 runs (cell with vacuum): from 2.4 min (54 atoms, 10 k-points, bands at 21 k-points) to 12 min (144 atoms, 4 k-points, bands at 9 k-points) on 16 vCPUs (AMD EPYC), summing to 27 min.", "r²SCAN+rVV10 single point with band energies, 2 runs (18 atoms, bands at 1 k-point): 28 s (20 k-points) and 34 s (40 k-points) on 4 vCPUs (AMD EPYC).", "HSE06 single point with band energies (18 atoms, 24 k-points, bands at 1 k-point): 67 s on 32 vCPUs (AMD EPYC).", "HSE06 single point, 3 runs (cell with vacuum): from 77 s (36 atoms, 3 k-points) to 2.9 min (90 atoms, 1 k-point) on 16 vCPUs (AMD EPYC), summing to 6.6 min.", "Together these used 28 vCPU-hours.", "These runs were for 8 cuts of its faces together."]}}